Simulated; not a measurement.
{"formula": "RbTl2Br4", "space_group": "P2/m", "property": "electric field gradients and quadrupole couplings", "method": {"name": "r²SCAN+rVV10", "program": "dft", "known_error": "In our tests on 74 crystals, none a known magnet or with a U, 83 quadrupole couplings lay typically 10% from the measured ones, but small ones can be far off, and in four salts with nearly degenerate d orbitals Fe's Mössbauer splittings were mostly 1.6 to 3 times too large."}, "notes": ["The gradients are for atoms at rest. Vzz is the tensor's principal value of largest size. A coupling is the size of eQVzz/h, for the isotope's tabulated quadrupole moment Q (Stone, IAEA, INDC(NDS)-0833, 2021). A site's number counts its element's sites in the structure's order.", "Spin–orbit coupling is left out, which can move the gradients at and beside Tl. In our tests it moved some heavy elements' by next to nothing, and Bi's in Bi₂Se₃ by over half.", "We haven't compared a gradient at Tl1 and Tl2 with measurement, so the known error doesn't cover it.", "The gradients are those of the magnetic state, whose order, uneven filling of the orbitals or slight distortion can give a site a gradient or an asymmetry that the structure's symmetry forbids. Where it makes a site's atoms differ, the largest is given. An NQR line leaves out the hyperfine field of that order, which would split it.", "The remaining notes are on the crystal's structure and ground state.", "r²SCAN+rVV10 can choose the wrong magnetic order, or give one to a crystal that really has none."], "caution": "Some of these results are doubtful; see the notes after them.", "values": {"sites": {"Rb": {"Vzz_1e21_V_per_m2": -2.89, "asymmetry": 0.42, "isotope": "87Rb", "quadrupole_coupling_size_MHz": 9.34, "highest_NQR_line_MHz": 4.81}, "Tl1": {"Vzz_1e21_V_per_m2": 7.15, "asymmetry": 0.3}, "Tl2": {"Vzz_1e21_V_per_m2": -4.42, "asymmetry": 0.9}, "Br1": {"Vzz_1e21_V_per_m2": 21.5, "asymmetry": 0.14, "Vzz_axis": "along b", "isotope": "79Br", "quadrupole_coupling_size_MHz": 160, "highest_NQR_line_MHz": 80.3}, "Br2": {"Vzz_1e21_V_per_m2": 12.6, "asymmetry": 0.18, "Vzz_axis": "towards a neighbouring Tl", "isotope": "79Br", "quadrupole_coupling_size_MHz": 94.1, "highest_NQR_line_MHz": 47.3}}}, "structure": {"cell": {"a": 7.946, "b": 4.64, "c": 8.414, "beta": 108.52}, "sites": [["Rb", "1a", 0, 0, 0], ["Tl", "1f", 0, 0.5, 0.5], ["Tl", "1g", 0.5, 0, 0.5], ["Br", "2m", 0.2026, 0, 0.6978], ["Br", "2n", 0.2299, 0.5, 0.2791]], "relaxed_in": "r²SCAN+rVV10", "starting_structure": "a calculated one from the Alexandria database"}, "ground_state": {"method": "r²SCAN+rVV10", "program": "dft", "energy_above_hull_meV_per_atom": 121, "magnetic_order": "antiferromagnetic"}, "notes_on_the_results": {"notes": ["By Löwdin's projections, Br1's p orbital along the axis of Vzz holds 1.66 electrons, and the two across it 1.86 each on average; Br2's p orbital along the axis of Vzz holds 1.74 electrons, and the two across it 1.86 each on average. These counts move charge from anions to cations, so they compare only between sites with like neighbours, and to about 0.03 electron. In our tests an imbalance of under 0.2 electron followed the gradient poorly.", "Where the asymmetry is near 1, Vzz's sign and axis say little.", "The remaining notes are on the crystal's structure and ground state.", "In r²SCAN+rVV10, a gap as narrow as this crystal's is often half the real one, or less.", "By the formula's charges, its Tl has a partly filled s shell, so in the real crystal those ions may split into two valences, and have no moments. In our tests the lowest forms of BaBiO₃, SrBiO₃ and BiO₂ had two Bi sites and no moments."]}, "run_times": {"this_property": ["r²SCAN+rVV10 single point with electric field gradients (14 atoms, 4×4×4 k-mesh, spin-polarised): 1.7 min on 16 vCPUs (Intel Xeon).", "r²SCAN+rVV10 single point (14 atoms, 4×4×4 k-mesh, spin-polarised): 44 s on 16 vCPUs (Intel Xeon).", "Together these used 39 vCPU-minutes."]}}